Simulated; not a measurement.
{"formula": "Ba2DyCu3O7", "space_group": "Pmmm", "property": "surface energy and work function", "of": {"face": "(0 1 0)", "terminations": ["Cu3O4, with Ba2DyO3 at 1.93 Å beneath it as cut", "Ba2DyO3, with Cu3O4 at 1.93 Å beneath it as cut"]}, "method": {"name": "r²SCAN on a slab", "program": "our DFT code", "known_error": "In our r²SCAN tests on four faces of Fe and Ni, work functions were 0.25 to 1.0 eV too low, and Fe's mean surface energy matched measurement; other magnets' are untested."}, "notes": ["The slab was started in the crystal's magnetic order, and no other was tried at the face.", "The surface stress is rough: in our test on one face of a metal, it went from 0.8 to 1.9 N/m with the mesh and the thickness.", "The moments are sizes, for each element's outermost atoms, however deep those lie. Each is within a sphere whose radius is about 0.4 of its atom's shortest bond, so a change in that bond at the face changes the value by that alone.", "The cut breaks 13.5 Ba–O (2.73 to 2.99 Å), 6.8 Cu–O (1.93 to 1.95 Å) and 4.5 Dy–O (2.40 Å) bonds per nm², for the two new faces together.", "The slab's two sides differ, so its energy and stress are their means, and any pair of numbers is in the order of the terminations.", "The slab is bare and stoichiometric. A learned potential (PET-OMat) chose its cut and starting positions, from which r²SCAN relaxed it, with its middle held. A reconstruction may have been missed, and no other thickness was tried.", "The remaining notes are on the crystal's structure and ground state.", "Dy is calculated as trivalent, with its 4f electrons held in the core, so their moment and levels are left out. Its PAW file is pslibrary's, regenerated with an added f projector that was set by agreement with VASP.", "Without a U, r²SCAN can turn an insulating oxide or halide with moments into a metal.", "r²SCAN can give a metal moments that are too large, or that the real one lacks, and can choose the wrong order."], "values": {"mean_surface_energy_J_per_m2": 1.14, "work_function_eV": [6.16, 2.3], "mean_tensile_surface_stress_averaged_over_directions_N_per_m": 2.5, "outer_atoms_move_out_from_slab_middle_A": [{"Cu": -0.04, "O": {"least": -0.11, "greatest": 0.16}}, {"Ba": -0.08, "Dy": -0.19, "O": {"least": -0.02, "greatest": 0.09}}], "moment_within_spheres_of_topmost_atoms_μB": [{"Cu": 0.56}, {"Cu": {"least": 0.06, "greatest": 0.49}}], "their_moment_within_spheres_in_the_crystal_μB": [{"Cu": {"least": 0.01, "greatest": 0.4}}, {"Cu": {"least": 0.01, "greatest": 0.4}}]}, "structure": {"cell": {"a": 3.818, "b": 3.866, "c": 11.631}, "sites": [["Ba", "2q", 0, 0, 0.3178], ["Dy", "1a", 0, 0, 0], ["Cu", "1h", 0.5, 0.5, 0.5], ["Cu", "2t", 0.5, 0.5, 0.1449], ["O", "1d", 0.5, 0, 0.5], ["O", "2r", 0, 0.5, 0.1218], ["O", "2s", 0.5, 0, 0.1221], ["O", "2t", 0.5, 0.5, 0.341]], "relaxed_in": "r²SCAN", "starting_structure": "a calculated one from the Materials Project", "slab": {"atoms": 78, "thickness_A": 11.6, "surface_cell": {"a": 7.64, "b": 12.24, "gamma": 108.2}}}, "ground_state": {"method": "r²SCAN", "program": "our DFT code", "energy_above_hull_meV_per_atom": 9, "magnetic_order_without_4f_moments": "antiferromagnetic"}, "run_times": {"this_property": ["The learned potential PET-OMat, first guess at the structure, which DFT may not use (26 atoms): 12 s on 4 vCPUs (AMD EPYC).", "The learned potential PET-OMat, screening and relaxations of candidate slabs, 4 runs: from 46 s (at most 96 atoms, 1 face) to 3.3 min (at most 140 atoms, 6 faces) on 16 vCPUs, summing to 7.7 min.", "Our DFT code, r²SCAN relaxation in a fixed cell, 4 runs (spin-polarised, cell with vacuum): from 50 s (26 atoms, 49 k-points, 4 steps) to 7.1 min (78 atoms, 15 k-points, 7 steps) on 16 vCPUs (AMD EPYC), summing to 13 min.", "Our DFT code, r²SCAN single point, 6 runs (spin-polarised): from 57 s (26 atoms, 100 k-points, cell with vacuum) to 7.2 min (78 atoms, 64 k-points, cell with vacuum) on 16 vCPUs, summing to 21 min.", "Together these used 11 vCPU-hours.", "These runs were for 3 cuts of its faces together."]}}